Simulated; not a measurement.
{"formula": "Sr3P4", "space_group": "Fdd2", "property": "point defect", "of": {"defect": "O on P's site", "site": ["P", "16b", 0.0915, 0.1726, 0.9948]}, "method": {"name": "DD-RSH-CAM supercell at one k-point, with the atoms held where r²SCAN+rVV10 left them after a search in PBEsol, and corrected for its size", "program": "VASP 6.6.1, with our DFT code for the band gap and the permittivities, and pydefect 0.10.1 for the correction", "known_error": "Seventeen donors' levels were 0.19 eV from measured ones on average, but the six deeper than 0.1 eV were 0.4 off and the worst 1.7."}, "notes": ["Only the nearest neighbours are listed, so longer bonds may be left out."], "caution": "Some of these results are doubtful; see the notes after them.", "structure": {"cell": {"a": 14.26, "b": 17.33, "c": 5.833}, "sites": [["Sr", "8a", 0, 0, 0], ["Sr", "16b", 0.0022, 0.1684, 0.5048], ["P", "16b", 0.0808, 0.4988, 1.002], ["P", "16b", 0.0915, 0.1726, 0.9948]], "relaxed_in": "r²SCAN+rVV10", "starting_structure": "a measured one from the Crystallography Open Database"}, "values": {"host_band_gap_eV": 1.6, "stable_charges": null, "transition_levels": [{"charges": "+1/-1", "above_valence_band_eV": null, "below_conduction_band_eV": null}]}, "ground_state": {"method": "r²SCAN+rVV10", "program": "our DFT code", "energy_above_hull_meV_per_atom": 0, "magnetic_order": "none"}, "notes_on_the_results": {"notes": ["Charges from +1 to −1 were calculated, in a supercell of 56 atoms whose images lie 11.7 Å apart. There, at one mean-value k-point, away from Γ, VASP relaxed nine defect structures with PBEsol, and then, with r²SCAN+rVV10, the best at each charge that the defect held. A relaxation stops, often at its first step in the second functional, once it is predicted to gain under 4 meV more in the first or 8 meV in the second, and that gain is counted. One that runs out of steps may have up to 50 meV left. The size correction (after Kumagai and Oba) uses a static permittivity of 12.3 to 16.3 by axis. Of two sites it is on the one that is lowest at a charge of +1, by 1.16 eV in PBEsol. Its other charges were started only there, and on another site its levels may differ.", "VASP then ran DD-RSH-CAM on two of the defect's structures and on the perfect cell, with the atoms held. Those are the states that were stable in r²SCAN or might become so, and the hybrid hasn't tested any other charge. The valence-band top is the perfect cell's highest level, moved by r²SCAN's step from its k-point to the true top, and the gap of 1.6 eV is DD-RSH-CAM's by our DFT code. DD-RSH-CAM's share of exact exchange falls from 100% at short range to 12% at long range, which is the inverse of the crystal's electronic permittivity, and is half way between at 0.4 Å.", "As the Fermi level rises through the gap, the defect's charge seems to go from +1 to −1. (+1/−1) isn't settled: at a charge of 0, its electron might trap itself in so polar a crystal, and no distortion that would trap it was calculated. Whatever that state's energy, the charges +1 and −1 cross 0.91 eV above the valence-band top and 0.69 eV below the conduction-band bottom, so the donor level is at least that deep. The charge of −1 may not be stable at all, since the state at a charge of 0 may lie lower.", "Counting from the valence-band top, the study from r²SCAN+rVV10's energies, in HSE06's gap of 1.5 eV, has (+1/−1) unsettled at 0.70 eV.", "At a charge of +1, it has 1 P at 1.68 Å, where P had 1 P at 2.23 Å, and lies 0.7 Å off the site. At a charge of −1, it has 4 Sr at 2.34 to 2.48 Å, where P had 1 P at 2.23 Å (of which 1 P is now 3.32 Å away), and lies 1.2 Å off the site, and one Sr atom has moved 1.1 Å towards the defect's site.", "At a charge of +1, DD-RSH-CAM leaves a force of 1.0 eV/Å, net of any in the perfect cell, on an atom, so that state might gain up to some tenths of an eV by relaxing.", "The remaining notes are on the crystal's structure and ground state.", "At its size, the gap in r²SCAN+rVV10 is typically 20 to 40% too narrow, by our tests, and can be under half the real one."]}, "run_times": {"this_property": ["Our DFT code, r²SCAN DFPT permittivity and Born charges with their ground state (14 atoms, 81 k-points, further k-points of its own for the field's response): 36 s on 16 vCPUs (AMD EPYC).", "Our DFT code, RPA@r²SCAN dielectric matrix at one q-point with its ground state (14 atoms, 3 k-points, 1,503 empty bands, 150 eV screening cutoff): 78 s on 16 vCPUs (AMD EPYC).", "Our DFT code, DD-RSH-CAM single point (14 atoms, 75 k-points): 4.4 min on 16 vCPUs (AMD EPYC).", "Our DFT code, DD-RSH-CAM's screened stand-in single point with band energies (14 atoms, 75 k-points, bands at 4 k-points): 7.5 min on 16 vCPUs (AMD EPYC).", "Our DFT code, r²SCAN single point, 2 runs (14 atoms): 14 s (24 k-points) and 38 s (160 k-points) on 4 vCPUs (AMD EPYC).", "Our DFT code, r²SCAN single point with band energies (14 atoms, 24 k-points, bands at 45 k-points): 9 s on 16 vCPUs (AMD EPYC).", "Our DFT code, r²SCAN single point with band energies, 3 runs (14 atoms): from 17 s (24 k-points, bands at 15 k-points) to 23 s (24 k-points, bands at 26 k-points) on 4 vCPUs (AMD EPYC), summing to 60 s.", "Our DFT code, HSE06 single point with band energies (14 atoms, 75 k-points, bands at 4 k-points): 4.7 min on 16 vCPUs (AMD EPYC).", "Our DFT code, r²SCAN DFPT Γ-point phonons, permittivity and Born charges with their ground state (14 atoms, 81 k-points, further k-points of its own for the field's response): 76 s on 16 vCPUs (AMD EPYC).", "pydefect, finite-size charge corrections, 24 runs: 2 to 3 s each on 4 vCPUs, summing to 51 s.", "Its runs, timed or not, include those on the perfect crystal, and the semilocal search for the defect's structures."]}}